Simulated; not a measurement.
{"formula": "La2Zn3Al", "space_group": "Imm2", "property": "magnetic ground state among collinear orders", "method": {"name": "r²SCAN", "program": "dft", "known_error": "On metals with no moment on V to Ni or in an f shell in our tests, it told rightly whether a magnet has a net moment or is an antiferromagnet in 4 of 7, gave moments to 7 of 18 that have no magnetic order, and made weak magnets' moments several times too large. Its competing phases and elements may have used any of our builds. Put on one zero, their energies agreed within 0.13 meV per atom in nine of ten, but about one magnetic run in fifty ended in another state."}, "notes": ["The moments are spins alone, and a site's is that within a sphere whose radius is about 0.4 of its atom's shortest bond.", "A label such as La1 counts that element's sites, in the structure's order.", "The polarisation is averaged over about 0.1 eV."], "caution": "Some of these results are doubtful; see the notes after them.", "values": {"magnetic_order": "ferromagnetic", "kind_of_order_is_decided_in_this_method": false, "net_moment_μB_per_formula_unit": 1.35, "magnetisation_T": 0.11, "site_moments_μB": {"La1": 0.19, "La2": 0.18}, "spin_polarisation_at_fermi_level_percent": 21, "list_of_orders": [{"order": "parallel spins", "energy_meV_per_magnetic_atom": 0}, {"order": "parallel spins (0.1 μB on La)", "energy_meV_per_magnetic_atom": 6.1}, {"order": "another order (0.2 μB on only half of the La)", "energy_meV_per_magnetic_atom": 8.0}, {"order": "no moments", "energy_meV_per_magnetic_atom": 21}]}, "structure": {"cell": {"a": 4.333, "b": 4.353, "c": 15.392}, "sites": [["La", "2a", 0, 0, 0], ["La", "2b", 0, 0.5, 0.2509], ["Zn", "2a", 0, 0, 0.4179], ["Zn", "2a", 0, 0, 0.5836], ["Zn", "2b", 0, 0.5, 0.8341], ["Al", "2b", 0, 0.5, 0.6663]], "relaxed_in": "r²SCAN", "starting_structure": "a calculated one from the Alexandria database"}, "ground_state": {"method": "r²SCAN", "program": "dft", "energy_above_hull_meV_per_atom": 57}, "notes_on_the_results": {"notes": ["By their coarse meshes of k-points, the list's energies can be several meV off.", "Another structure of this formula, one from our own calculations in space group Cm, lies 54 meV per atom below the crystal.", "The magnetic order is undecided, since a rougher run with opposed spins, which are slight within the atomic spheres, ended near or below parallel spins and wasn't followed up. The values are for the lowest of the other states. DFT often gives a metal weak moments that the real one lacks, so this one's may not be real.", "No state is clearly lower than this one, of those found from 11 collinear starts. The list's distances and energies, per La, are from rougher runs with fewer k-points, on the structure relaxed from parallel spins. With the two compared states relaxed and with the full k-points, the best other state lies 9.3 meV per La higher. Most of the moment lies outside the spheres of the atoms that count as magnetic, so these energies aren't couplings between those atoms' spins. One rougher run, whose opposed spins are slight within the atomic spheres, ended 4.0 meV per La above parallel spins, and isn't counted among the other states. So parallel spins may lead by less or not at all."]}}